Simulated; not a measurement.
{"formula": "Y4Ir3Au", "space_group": "P4/mmm", "property": "plasma frequency and Fermi velocity", "method": {"name": "r²SCAN", "program": "The DFT code and BoltzTraP2 26.3.1", "known_error": "In our tests on 28 metals, its plasma frequencies missed the measured ones by 13% in the median and were mostly too high, most of all in the magnets Fe and FeSn, at 1.7 and 2.6 times the measured."}, "notes": ["BoltzTraP2 interpolated the bands from 312 irreducible k-points. The sums over the Fermi surface are at 300 K, without spin–orbit coupling. The plasma frequency is Drude's, unscreened. All electrons are taken to have one mean free path λ, which isn't calculated. Correlations that make electrons heavier are left out.", "These are the figures of the magnetic order that is given, and can change much with that order.", "The remaining notes are on the crystal's structure and ground state.", "The magnetic orders were compared without spin–orbit coupling, which is strong on Ir, and can change which is lowest."], "caution": "The crystal's structure or ground state is in some doubt; see the notes after the results.", "structure": {"cell": {"a": 4.889, "c": 6.916}, "sites": [["Y", "4i", 0, 0.5, 0.2444], ["Ir", "1a", 0, 0, 0], ["Ir", "1b", 0, 0, 0.5], ["Ir", "1c", 0.5, 0.5, 0], ["Au", "1d", 0.5, 0.5, 0.5]], "relaxed_in": "r²SCAN", "starting_structure": "a calculated one from the Alexandria database"}, "values": {"plasma_frequency_eV": 5.18, "rms_fermi_velocity_1e5_m_per_s": 6.72, "resistivity_times_mean_free_path_1e-16_ohm_m2": 13.6, "lowest_plasma_frequency_eV": 5.1, "highest_plasma_frequency_eV": 5.22, "resistivity_times_mean_free_path_along_best_axis_1e-16_ohm_m2": 13.2, "resistivity_times_mean_free_path_along_worst_axis_1e-16_ohm_m2": 14.6, "spin_polarisation_of_current_percent": 34}, "ground_state": {"method": "r²SCAN", "program": "dft", "energy_above_hull_meV_per_atom": 23, "magnetic_order": "ferromagnetic", "kind_of_order_is_decided_in_this_method": false}, "notes_on_the_results": {"notes": ["The plasma frequency is 5.22 eV in the ab plane and 5.10 along c, with a root mean square of 5.18.", "The resistivity times λ is 13.2 × 10⁻¹⁶ Ω m² in the ab plane and 14.6 along c, with a harmonic mean of 13.6.", "The mean plasma frequency is 4.23 eV for the majority spin and 2.98 eV for the minority spin, which add in squares. In these sums the two spins have 0.21 and 0.26 states per eV and atom, with root-mean-square velocities of 8.14 and 5.25 × 10⁵ m/s. With one relaxation time, the current's spin polarisation is 34%, in favour of the majority spin.", "The remaining notes are on the crystal's structure and ground state.", "The crystal lies 23 meV per atom above another structure of this formula, one built by analogy with a form of Y₄Ag₃Au, in space group P4/mmm too but with its atoms arranged differently.", "The magnetic order is undecided, since the lowest states are too close to rank with confidence. DFT often gives a metal weak moments that the real one lacks, so this one's may not be real."]}, "run_times": {"this_property": ["r²SCAN single point with band energies, 5 runs (8 atoms, 490 k-points, spin-polarised): from 7 s (bands at 60 k-points) to 33 s (bands at 320 k-points) on 16 vCPUs, summing to 1.7 min.", "BoltzTraP2, band interpolation and Boltzmann transport, 3 runs (8 atoms, 11 bands): from 10 s (129 irreducible k-points) to 12 s (312 irreducible k-points) on 4 vCPUs (AMD EPYC), summing to 33 s.", "Together these used 29 vCPU-minutes."]}}